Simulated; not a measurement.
{"formula": "Ca2IrN2", "space_group": "I4/mmm", "property": "plasma frequency and Fermi velocity", "method": {"name": "r²SCAN", "program": "The DFT code and BoltzTraP2 26.3.1", "known_error": "In our tests on 28 metals, its plasma frequencies missed the measured ones by 13% in the median and were mostly too high, most of all in the magnets Fe and FeSn, at 1.7 and 2.6 times the measured."}, "notes": ["BoltzTraP2 interpolated the bands from 140 irreducible k-points. The sums over the Fermi surface are at 300 K, without spin–orbit coupling. The plasma frequency is Drude's, unscreened. All electrons are taken to have one mean free path λ, which isn't calculated. Correlations that make electrons heavier are left out.", "These are the figures of the magnetic order that is given, and can change much with that order."], "caution": "The crystal's structure or ground state is in some doubt; see the notes after the results.", "values": {"plasma_frequency_eV": 1.95, "rms_fermi_velocity_1e5_m_per_s": 2.48, "resistivity_times_mean_free_path_1e-16_ohm_m2": 33.1, "lowest_plasma_frequency_eV": 1.76, "highest_plasma_frequency_eV": 2.28, "resistivity_times_mean_free_path_along_best_axis_1e-16_ohm_m2": 27.8, "resistivity_times_mean_free_path_along_worst_axis_1e-16_ohm_m2": 36.7}, "structure": {"cell": {"a": 3.639, "c": 12.132}, "sites": [["Ca", "4e", 0, 0, 0.3521], ["Ir", "2a", 0, 0, 0], ["N", "4e", 0, 0, 0.1524]], "relaxed_in": "r²SCAN", "starting_structure": "a calculated one, made by putting other elements into a structure from the Materials Project or the Crystallography Open Database and relaxing it with the learned potential PET-OMat"}, "ground_state": {"method": "r²SCAN", "program": "dft", "energy_above_hull_meV_per_atom": 2, "magnetic_order": "antiferromagnetic"}, "notes_on_the_results": {"notes": ["The plasma frequency is 1.76 eV in the ab plane and 2.28 along c, with a root mean square of 1.95. On their own k-mesh, these sums have 0.38 states per eV and atom at the Fermi level.", "The resistivity times λ is 36.7 × 10⁻¹⁶ Ω m² in the ab plane and 27.8 along c, with a harmonic mean of 33.1.", "The remaining notes are on the crystal's structure and ground state.", "DFT often gives a metal weak moments that the real one lacks, so this one's may not be real."]}, "run_times": {"this_property": ["r²SCAN single point with band energies, 3 runs (10 atoms, 600 k-points, spin-polarised): from 9 s (bands at 60 k-points) to 38 s (bands at 320 k-points) on 16 vCPUs (AMD EPYC), summing to 77 s.", "BoltzTraP2, band interpolation and Boltzmann transport, 2 runs (10 atoms, 12 bands): 4 s (60 irreducible k-points) and 5 s (140 irreducible k-points) on 4 vCPUs (AMD EPYC).", "Together these used 21 vCPU-minutes."]}}